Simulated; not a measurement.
{"material": "amorphous Hf₆₈Ti₃₂ oxide", "family": "amorphous high-κ oxides", "design": {"base": "Hf", "second": "Ti", "second_percent": 32, "third": null, "third_percent": 0, "fourth": null, "fourth_percent": 0, "nitrogen": 0}, "nominal_atomic_percent": {"Hf": 22.67, "O": 66.67, "Ti": 10.67}, "method": "One cell of this glass, which learned potentials quenched from the melt and DFT then relaxed. One cell's values scatter about the glass's. Springs kept the hot anions from pairing. So fast a quench leaves more disorder than a real glass has, and the composition may really crystallise or unmix. VASP then calculated the cells in r²SCAN+rVV10 at one k-point, without spin. A cell counts as relaxed if no force is over 0.15 eV/Å. A learned potential proposes how the ions follow a strain or a field, and directions in which it slides are pinned. That can leave one cell's modulus a fifth too high. The moduli are Voigt's averages, an upper bound. Neighbours are counted within 1.32 times the cation's usual distance to its three nearest anions, and their means are over the cations. The mean bond length averages each kind of bond's median. The formation energy is from the elements' crystals and molecules, whose runs had their own cutoff and k-meshes, with no correction. The electrons' responses are plain r²SCAN's. The spectrum is of independent electrons on a finer mesh, with the empty bands raised by HSE06's shift. Tauc's line is fitted where α is 30,000 to 200,000 per cm, and no gap is given where it ends well below the cells' lowest transitions. The index is at 633 nm, from ε∞ in a finite field, with that spectrum's dispersion.", "check_against_measurements": {"summary": "Against measurements on dense films and bulk glasses of oxides and oxynitrides, this method's mean error, and its root-mean-square error in a change, were: density 1% low and 5% (45 cases); Young's modulus 18% low and 21% (29 cases); index 1% high and 3% (34 cases); dielectric constant κ 3% low and 37% (76 cases); Tauc gap 13% low and 23% (31 cases, and 1 with no value). Over amorphous materials of all sorts, they were 1% high and 2% for 50 bond lengths, and 1% high and 13% for 53 coordination numbers. No formation energy or thermal conductivity was compared.", "properties": {"density": {"bar": "met", "least_change_taken_as_resolved": "12%"}, "Young's modulus": {"bar": "missed, with an error in a change of 21% (23% among films), against a bar of 11% and 64% for predicting no change", "least_change_taken_as_resolved": "26%"}, "refractive index": {"bar": "missed, with an error in a change of 4.1% among films, against a bar of 3.5% and 19% for predicting no change", "least_change_taken_as_resolved": "7%"}, "dielectric constant κ": {"bar": "missed, with an error in a change of 37% (45% among films), against a bar of 15% and 90% for predicting no change", "least_change_taken_as_resolved": "57%"}, "Tauc gap": {"bar": "missed, with an error in a change of 23%, against a bar of 9% and 39% for predicting no change", "least_change_taken_as_resolved": "26%"}, "mean bond length": {"bar": "missed, with an error in a change of 2.7% among films, against a bar of 2% and 22% for predicting no change", "least_change_taken_as_resolved": "4%"}, "mean coordination number": {"bar": "missed, with an error in a change of 13% (15% among films), against a bar of 10% and 69% for predicting no change", "least_change_taken_as_resolved": "17%"}}}, "atoms_in_the_cell": {"Hf": 23, "O": 68, "Ti": 11}, "density_g_per_cm3": 7.758, "youngs_modulus_gpa": 166.089, "mean_coordination": 6.206, "mean_bond_length_angstrom": 2.065, "formation_energy_ev_per_atom": -3.615, "static_dielectric_constant": 18.834, "refractive_index": 2.174, "tauc_gap_ev": 4.5, "bulk_modulus_gpa": 131.463, "shear_modulus_gpa": 64.404, "electronic_dielectric_constant": 4.546, "hse06_gap_between_levels_at_gamma_ev": 4.409, "failures": [], "structure_from_the_learned_potential": {"cubic_cell_side_angstrom": 10.715, "positions_angstrom": {"Hf": [[0.353, 1.264, 6.919], [2.181, 9.853, 1.248], [7.621, 7.795, 4.022], [2.014, 8.531, 6.953], [7.523, 9.836, 1.51], [9.255, 4.212, 7.206], [10.352, 9.196, 10.022], [10.03, 7.495, 1.947], [3.608, 5.446, 8.149], [7.255, 7.504, 9.74], [4.176, 8.114, 10.128], [2.249, 6.552, 4.552], [4.588, 8.756, 3.964], [8.67, 4.675, 3.474], [6.453, 2.413, 2.517], [8.322, 9.793, 7.283], [2.977, 1.092, 3.809], [0.4, 2.22, 2.096], [0.85, 3.22, 9.674], [8.76, 1.385, 9.692], [0.649, 6.222, 9.034], [5.296, 5.656, 2.039], [2.864, 0.273, 8.865]], "O": [[9.078, 10.607, 0.287], [7.417, 3.508, 7.442], [5.5, 3.744, 1.107], [4.389, 10.691, 5.064], [4.309, 1.79, 10.262], [1.956, 2.491, 0.536], [5.993, 7.872, 5.279], [4.098, 6.77, 3.377], [10.481, 3.7, 3.353], [8.394, 8.039, 0.673], [4.762, 0.541, 8.058], [9.979, 2.447, 8.359], [4.925, 4.101, 8.864], [7.812, 2.751, 4.246], [5.067, 6.922, 8.615], [5.048, 5.483, 6.459], [3.894, 10.145, 10.577], [7.634, 3.071, 9.96], [9.538, 0.325, 5.9], [9.423, 5.497, 1.58], [9.847, 4.709, 9.336], [0.334, 9.149, 1.412], [2.758, 6.523, 9.709], [8.655, 5.153, 5.483], [8.804, 9.03, 2.946], [1.773, 1.77, 5.364], [10.505, 3.094, 6.027], [1.775, 10.513, 7.107], [1.351, 10.386, 10.138], [8.804, 8.436, 8.864], [7.046, 0.215, 5.966], [6.614, 8.655, 7.789], [10.034, 2.609, 0.34], [1.766, 1.899, 8.44], [0.663, 5.383, 5.062], [2.061, 2.901, 3.172], [0.677, 8.191, 8.418], [7.982, 3.518, 1.853], [6.621, 0.967, 0.704], [4.369, 1.847, 2.442], [1.505, 0.571, 2.535], [4.872, 2.492, 5.823], [3.516, 9.974, 2.811], [2.969, 4.554, 4.917], [5.567, 4.077, 3.618], [0.101, 7.226, 10.693], [7.46, 5.515, 10.36], [7.075, 6.082, 3.053], [3.078, 8.345, 5.174], [0.681, 7.896, 5.383], [6.209, 9.253, 10.451], [9.774, 1.161, 3.185], [1.078, 4.938, 0.153], [1.772, 4.526, 8.398], [9.868, 10.685, 8.431], [8.615, 8.155, 5.892], [7.239, 0.446, 8.77], [6.244, 8.729, 2.757], [3.378, 4.907, 1.43], [2.866, 7.968, 0.964], [9.424, 6.71, 3.777], [2.516, 6.535, 6.84], [7.385, 6.076, 7.97], [7.167, 0.539, 3.106], [3.369, 8.965, 8.395], [5.454, 6.901, 0.505], [10.202, 6.064, 7.335], [1.261, 6.648, 2.634]], "Ti": [[9.989, 6.784, 5.659], [5.685, 0.387, 9.953], [6.153, 7.077, 7.027], [8.774, 4.391, 0.281], [1.145, 3.599, 4.721], [8.494, 1.046, 4.377], [4.734, 4.173, 5.211], [6.693, 4.317, 8.888], [5.386, 0.803, 6.345], [3.836, 2.865, 0.938], [2.107, 6.127, 1.012]]}}, "structure_relaxed_by_dft": {"cubic_cell_side_angstrom": 10.698, "positions_angstrom": {"Hf": [[0.343, 1.281, 6.912], [2.194, 9.86, 1.245], [7.611, 7.788, 4.018], [2.018, 8.536, 6.928], [7.51, 9.813, 1.502], [9.209, 4.221, 7.216], [10.354, 9.19, 10.006], [10.02, 7.49, 1.949], [3.592, 5.441, 8.122], [7.242, 7.481, 9.736], [4.165, 8.103, 10.102], [2.248, 6.544, 4.544], [4.582, 8.739, 3.953], [8.656, 4.664, 3.471], [6.447, 2.393, 2.512], [8.314, 9.771, 7.284], [3.003, 1.092, 3.82], [0.421, 2.222, 2.096], [0.842, 3.224, 9.658], [8.754, 1.383, 9.685], [0.64, 6.223, 9.024], [5.302, 5.654, 2.032], [2.861, 0.284, 8.839]], "O": [[9.057, 10.574, 0.285], [7.361, 3.488, 7.439], [5.503, 3.745, 1.094], [4.373, 10.625, 5.077], [4.312, 1.787, 10.238], [1.956, 2.492, 0.538], [5.973, 7.854, 5.278], [4.093, 6.747, 3.371], [10.459, 3.68, 3.363], [8.363, 8.01, 0.691], [4.764, 0.56, 8.035], [9.942, 2.461, 8.347], [4.876, 4.082, 8.877], [7.792, 2.724, 4.238], [5.062, 6.899, 8.593], [5.064, 5.434, 6.456], [3.894, 10.136, 10.554], [7.611, 3.057, 9.952], [9.514, 0.327, 5.895], [9.42, 5.484, 1.582], [9.829, 4.706, 9.335], [0.348, 9.141, 1.4], [2.754, 6.522, 9.687], [8.621, 5.139, 5.483], [8.8, 9.018, 2.939], [1.746, 1.764, 5.351], [10.483, 3.117, 6.039], [1.768, 10.51, 7.095], [1.358, 10.388, 10.12], [8.793, 8.432, 8.863], [7.022, 0.184, 5.964], [6.609, 8.62, 7.79], [10.016, 2.601, 0.344], [1.752, 1.906, 8.424], [0.654, 5.382, 5.047], [2.073, 2.905, 3.186], [0.689, 8.184, 8.4], [7.969, 3.514, 1.856], [6.617, 0.969, 0.713], [4.367, 1.861, 2.437], [1.522, 0.579, 2.551], [4.789, 2.439, 5.693], [3.555, 9.985, 2.788], [2.967, 4.555, 4.914], [5.578, 4.076, 3.595], [0.078, 7.216, 10.674], [7.428, 5.491, 10.36], [7.066, 6.074, 3.051], [3.03, 8.354, 5.12], [0.664, 7.89, 5.387], [6.204, 9.24, 10.422], [9.752, 1.155, 3.143], [1.093, 4.935, 0.146], [1.767, 4.527, 8.379], [9.861, 10.682, 8.421], [8.591, 8.138, 5.891], [7.235, 0.434, 8.764], [6.238, 8.704, 2.748], [3.381, 4.903, 1.444], [2.862, 7.969, 0.96], [9.406, 6.695, 3.776], [2.538, 6.535, 6.798], [7.398, 6.042, 7.975], [7.144, 0.517, 3.111], [3.374, 8.96, 8.371], [5.451, 6.898, 0.497], [10.184, 6.05, 7.325], [1.26, 6.646, 2.627]], "Ti": [[9.977, 6.766, 5.649], [5.683, 0.388, 9.936], [6.165, 7.049, 7.015], [8.75, 4.379, 0.294], [1.143, 3.592, 4.723], [8.493, 1.023, 4.355], [4.728, 4.161, 5.174], [6.651, 4.293, 8.889], [5.372, 0.791, 6.322], [3.846, 2.875, 0.924], [2.117, 6.123, 1.014]]}}, "run_times": ["melt and quench on the learned potential PET-MAD-S 1.6 (with VASP's single points, to correct its pressure), 6 runs (99 to 102 atoms): 4,919 to 9,032 s each on 4 vCPUs (AMD EPYC, Intel Xeon).", "r²SCAN+rVV10 relaxation in VASP, 6 runs (99 to 102 atoms): 521 to 6,483 s each on 16 vCPUs (AMD EPYC, Intel Xeon).", "r²SCAN response to a field in VASP, 4 runs (99 to 102 atoms): 925 to 1,988 s each on 16 vCPUs (AMD EPYC, Intel Xeon).", "r²SCAN+rVV10 force constants in VASP, 4 runs (99 to 102 atoms): 646 to 1,342 s each on 16 vCPUs (AMD EPYC, Intel Xeon).", "r²SCAN+rVV10 elastic constants in VASP, 6 runs (99 to 102 atoms): 1,114 to 1,790 s each on 16 vCPUs (AMD EPYC, Intel Xeon).", "HSE06 levels in VASP, 4 runs (99 to 102 atoms): 231 to 482 s each on 16 vCPUs (AMD EPYC, Intel Xeon).", "r²SCAN optical spectrum in VASP, 4 runs (99 to 102 atoms): 630 to 937 s each on 16 vCPUs (AMD EPYC, Intel Xeon)."]}